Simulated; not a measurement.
{"formula": "LaGaOS2", "space_group": "Pbcm", "property": "point defect", "of": {"defect": "O vacancy"}, "method": {"name": "DD-RSH-CAM supercell at one k-point, with the atoms held where r²SCAN left them after a search in PBEsol, and corrected for its size", "program": "VASP 6.6.1, with our DFT code for the band gap and the permittivities, and pydefect 0.10.1 for the correction", "known_error": "Seven anion vacancies' levels were 0.2 eV from measured ones on average."}, "notes": ["Charges from +2 to −2 were calculated, in a supercell of 80 atoms whose images lie 11.6 Å apart. There, at one mean-value k-point, away from Γ, VASP relaxed twelve defect structures with PBEsol, and then, with r²SCAN, the best at each charge that the defect held. A relaxation stops, often at its first step in the second functional, once it is predicted to gain under 4 meV more in the first or 8 meV in the second, and that gain is counted. One that runs out of steps may have up to 50 meV left. The size correction (after Kumagai and Oba) uses a static permittivity of 16 to 33 by axis.", "In our tests on nine oxides of Zn, Cd or main-group metals, DD-RSH-CAM's gap was always wider than the measured one, by 0.7 eV on average. So this gap may be too wide, and levels may lie nearer one edge or both than is given.", "The remaining notes are on the crystal's structure and ground state.", "A real form can lie above another if it is made at high pressure or temperature. DFT can also misrank two forms, as r²SCAN puts rutile above anatase, and hcp Co above bcc.", "The gap in r²SCAN is typically 20 to 30% too narrow, by our tests."], "caution": "Some of these results are doubtful; see the notes after them.", "structure": {"cell": {"a": 5.791, "b": 11.51, "c": 5.574}, "sites": [["La", "4d", 0.1501, 0.1075, 0.25], ["Ga", "4d", 0.4815, 0.8351, 0.25], ["O", "4c", 0.3758, 0.25, 0], ["S", "4d", 0.0999, 0.8452, 0.25], ["S", "4d", 0.3427, 0.5096, 0.25]], "relaxed_in": "r²SCAN", "starting_structure": "a calculated one from the Materials Project"}, "values": {"host_band_gap_eV": 3.42, "stable_charges": [0, -2], "further_charges_may_be_stable": true, "transition_levels": [{"charges": "0/-2", "above_valence_band_eV": 3.08, "below_conduction_band_eV": 0.34}]}, "ground_state": {"method": "r²SCAN", "program": "our DFT code", "energy_above_hull_meV_per_atom": 13, "magnetic_order": "none"}, "notes_on_the_results": {"notes": ["VASP then ran DD-RSH-CAM on three of the defect's structures and on the perfect cell, with the atoms held. Those are the states that were stable in r²SCAN or might become so, and the hybrid hasn't tested any other charge. The valence-band top is the perfect cell's highest level, moved by r²SCAN's step from its k-point to the true top, and the gap of 3.4 eV is DD-RSH-CAM's by our DFT code. DD-RSH-CAM's share of exact exchange falls from 100% at short range to 16% at long range, which is the inverse of the crystal's electronic permittivity, and is half way between at 0.4 Å.", "As the Fermi level rises through the gap, the defect's charge goes from 0 to −2. (0/−2) lies 3.08 eV above the valence-band top and 0.34 eV below the conduction-band bottom. It takes more than one electron at once, but there the charge −1 lies 0.08 eV higher, so near that a negative U isn't shown. No positive state was found to be stable in the gap.", "Counting from the valence-band top, the study from r²SCAN's energies, in HSE06's gap of 3.0 eV, has (0/−2) at 2.71 eV. That puts (0/−2) 0.33 eV below HSE06's conduction-band bottom.", "At a charge of 0, its 2 nearest Ga (at first 1.89 Å away) move about 0.35 Å inwards. At a charge of −2, its 2 nearest Ga (at first 1.89 Å away) move about 0.3 Å inwards.", "Much of the conduction-band bottom lies on La, whose 4f levels r²SCAN misplaces, so the defect's levels are less sure than usual.", "The study in r²SCAN has these doubts, which the hybrid hasn't tested. With the Fermi level at the valence-band top, S on O's site and a distant vacancy of S together cost 1.8 eV less, so there this vacancy may turn into such a pair.", "The remaining notes are on the crystal's structure and ground state.", "The crystal lies 13 meV per atom above another structure of this formula, one built by analogy with a form of LaGaOSe₂, in space group Pca2_1."]}, "run_times": {"this_property": ["Our DFT code, r²SCAN DFPT permittivity and Born charges with their ground state (20 atoms, 48 k-points, further k-points of its own for the field's response): 25 s on 16 vCPUs (AMD EPYC).", "Our DFT code, RPA@r²SCAN dielectric matrix at one q-point with its ground state (20 atoms, 2 k-points, 1,550 empty bands, 150 eV screening cutoff): 52 s on 16 vCPUs (Intel Xeon).", "Our DFT code, DD-RSH-CAM single point (20 atoms, 24 k-points): 1.8 min on 16 vCPUs (Intel Xeon).", "Our DFT code, DD-RSH-CAM's screened stand-in single point with band energies (20 atoms, 24 k-points, bands at 3 k-points): 5.0 min on 16 vCPUs (Intel Xeon).", "Our DFT code, r²SCAN single point (20 atoms, 24 k-points): 19 s on 4 vCPUs (Intel Xeon).", "Our DFT code, HSE06 single point with band energies (20 atoms, 24 k-points, bands at 3 k-points): 2.1 min on 16 vCPUs (AMD EPYC).", "Our DFT code, r²SCAN single point with band energies (20 atoms, 64 k-points, bands at 4 k-points): 35 s on 4 vCPUs (Intel Xeon).", "Our DFT code, r²SCAN DFPT Γ-point phonons, permittivity and Born charges with their ground state (20 atoms, 48 k-points, further k-points of its own for the field's response): 75 s on 16 vCPUs (AMD EPYC).", "pydefect, finite-size charge corrections, 13 runs: 2 to 5 s each on 4 vCPUs (AMD EPYC), summing to 35 s.", "Its runs, timed or not, include those on the perfect crystal, and the semilocal search for the defect's structures."]}}